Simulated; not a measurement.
{"formula": "TmCo2Ge2", "space_group": "I4/mmm", "property": "magnetic moments under pressure", "method": {"name": "r²SCAN, from cells of slightly less and more volume with the shape and atoms relaxed, at 0 K", "program": "our DFT code", "known_error": "In our tests of r²SCAN on three strongly magnetic metals, the net moment's fall with pressure was within 12% of the measured one in two of them, but three times too small in YFe₂, and in 29 crystals whose d ln m/d ln V was 1 or more, another meta-GGA found no magnetic order in half, and typically differed by a factor of two in the rest; none of those tests used our PAW files with 4f in the core."}, "notes": ["The remaining notes are on the crystal's structure and ground state.", "Tm is calculated as trivalent, with its 4f electrons held in the core, so their moment and levels are left out. Its PAW file is pslibrary's, regenerated with an added f projector that was set by agreement with VASP."], "caution": "The crystal's structure or ground state is in some doubt; see the notes after the results.", "values": {"log_moment_slope_with_log_volume": 8.78, "hydrostatic_bulk_modulus_GPa": 116}, "structure": {"cell": {"a": 3.911, "c": 10.004}, "sites": [["Tm", "2a", 0, 0, 0], ["Co", "4d", 0, 0.5, 0.25], ["Ge", "4e", 0, 0, 0.374]], "relaxed_in": "r²SCAN", "starting_structure": "a calculated one from the Materials Project"}, "ground_state": {"method": "r²SCAN", "program": "our DFT code", "energy_above_hull_meV_per_atom": 0, "magnetic_order_without_4f_moments": "antiferromagnetic"}, "notes_on_the_results": {"notes": ["With 2% less and more volume (steps of 0.02 in ln V), and the shape and atoms relaxed, in the same magnetic order, the pressure changes by +2.41 and −2.23 GPa, which is a bulk modulus of 116 GPa. Each 1% of volume changes a by 0.36% and c by 0.27%.", "The integral of the spin density's size, which is 0.37 μB per atom, changes by −19.83% when squeezed and by +15.28% when stretched, so d ln m/d ln V is 8.78.", "The remaining notes are on the crystal's structure and ground state.", "DFT often gives a metal weak moments, outside its 4f shells, that the real one lacks, so this one's may not be real."]}, "run_times": {"this_property": ["Our DFT code, r²SCAN relaxation in a fixed cell, 5 runs (10 atoms, 588 k-points, spin-polarised): from 21 s (2 steps) to 42 s (3 steps) on 16 vCPUs (AMD EPYC), summing to 2.3 min."]}}